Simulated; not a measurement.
{"film": "amorphous In–Zn oxide (In:Zn = 1:1)", "defect": "one added H", "method": "Plane-wave PAW DFT in VASP 6.6.1, with the potentials In_d, Ga_d_GW, Zn, O and H, at 450 eV, in a periodic amorphous cell of about 72 metal atoms, made self-consistent at the one k-point (¼, ¼, ¼). Each run begins with a rough one in PBEsol, which in a charged cell gives a BRMIX warning, as it starts from neutral atoms. Every run is a single point at a structure that r²SCAN relaxed in our DFT code, in a cell that a learned potential had quenched. A defect's structure is a minimum from a search about one site. It needn't be the lowest there, nor its charge the stable one. The cell has one defect for about 100 O, and a uniform background cancels any charge. Its O are matched to the perfect film's by the least movement, which also names any vacant site, and a distance from the defect is from the nearest of that site and its H. r²SCAN and LAK are meta-GGAs, and HSE06 is a screened hybrid. A shift is a core electron's binding energy, as XPS sees it, less its element's mean in the perfect cell. An initial-state shift has no hole, and is that of the depth of r²SCAN's 1s level, for the metals too. A shift with the hole comes from the cost in total energy of taking an electron from one atom's O 1s, In 3d, Ga 2p or Zn 2p shell and out of the cell, while the valence electrons relax, without spin, and the atoms and the other core electrons are held. That cost less the 1s level's depth is set against its mean over eight O, or two atoms of that metal, drawn at random from the perfect cell, and the difference is added to the initial-state shift. A defect's cell is aligned with the perfect one on the levels of the half of the atoms that lie furthest from the defect. The atoms described are any hydroxyl's O, the nearest metal to any H on metal and, where electrons are trapped, the nearby metal or pair of metals whose spheres gain most s electrons in r²SCAN. Beside an H, those must also match the metals that hold the electrons in our DFT code. If that leaves no O or no metal, the most changed one is added, which is that within 4 Å whose 1s level the defect moves most, up or down. In, Ga and Zn count as bonded to O within 2.65, 2.35 and 2.5 Å, and to H within 2.45, 2.2 and 2.25, and H to O within 1.3.", "film's_making": "The film is modelled by 7 cubic, periodic and stoichiometric cells of 162 atoms, with no surface and no hydrogen of their own. A learned potential cooled each from a melt, at 10 K/ps from 1,900 to 700 K, at no pressure. 5 more of this film's cells were dropped for beginning to crystallise. r²SCAN relaxed the cells to zero pressure, though a cube keeps a shear stress of about 1 GPa, and aged them: it put a vacancy (neutral, and +2) or a proton at each O, or a hydride beside each metal atom, relaxed, undid that and relaxed again, and kept any form that was over 0.04 eV lower with no O–O or metal–metal bond. A wider search can still find lower ones. A sputtered or ALD film isn't made so, and its structure may differ.", "known_errors": "An initial-state shift can have the wrong sign beside a defect: in our first 450 or so defects, r²SCAN's hole added 0.4 to 1.0 eV at a hydroxyl, and took 0.3 to 1.0 eV from a metal with trapped electrons, 0.2 ± 0.1 from a hydride's metal and 0.1 ± 0.2 from an O beside a vacancy. Beside a charged defect that was alone, with no free carriers, the shifts would be roughly 0.2 eV higher for each positive charge and lower for each negative one, which can be 100% of them, and that isn't added. The few drawn atoms leave the zero of the shifts with a hole unsure by about 0.04 eV, or 8% of a shift of 0.5 eV. In five defects' cells, a cutoff of 600 eV or four k-points moved r²SCAN's shifts by at most 0.01 eV, or 2% of their mean size. Between gases, such shifts were within about 5% of those of PySCF with all electrons, though each metal had only two or three gases. No larger cell was tried, and no second code has repeated a film.", "lab_check": "Against hydroxyls' measured O 1s shifts in eight crystalline hydroxides and oxyhydroxides, r²SCAN's were 14% (0.16 eV) off on average, mostly too small, which passes our bar of 25%. LAK's and HSE06's were 12% off. In amorphous InGaZnO₄, ZnGa₂O₄ and ZnAl₂O₄, seven separations of O 1s from a metal's line, less the same in that metal's own oxide, were 92% (0.23 eV) off in r²SCAN, which misses that bar, though the sources themselves scatter by 0.1 to 0.3 eV. The shifts of metal–metal bonds in GaSe and InSe had the right sign and were 33% too small, but are too few for a test. No shift at a vacancy or a hydride was checked.", "series": "XPS shifts: added H atoms in amorphous In–Zn oxide (In:Zn = 1:1)", "cell": {"name": "cell 4, site 161", "atoms_with_no_defect": "In36 Zn36 O90", "side_Å": 12.76, "film's_density_g/cm³": 6.32}, "charge": "−1", "hydrogen_is": "a hydroxyl", "atoms_within_4_Å_of_the_defect_or_described_below,_by_their_numbers_in_this_cell,_xyz_in_Å": "H 162: 0.00 0.00 0.00; O 158: 0.96 -0.17 0.03; O 104: -1.95 0.69 0.20; Zn 64: 1.60 -2.12 -0.12; In 16: -1.37 2.00 -1.29; In 10: 1.79 0.13 2.15; Zn 54: -2.57 -1.14 -0.01; O 160: 0.60 2.30 -1.73; In 30: 2.42 1.38 -1.00; O 161: 0.05 -2.99 -0.86; O 101: 0.32 1.59 2.68; O 102: 2.49 1.93 1.00; In 34: -1.84 1.82 2.09; O 151: -1.29 0.51 -3.05; O 95: -0.89 3.21 0.74; O 96: -2.07 -2.48 1.23; Zn 68: 0.59 1.03 -3.30; O 72: 2.85 -1.56 1.32; In 21: -1.17 -1.61 -3.05; O 78: 2.32 0.39 -2.85; O 136: -2.84 -1.85 -1.81; Zn 53: -0.66 -3.77 0.76; O 115: 0.92 -1.01 3.70", "about_this_form": ["A wider search in r²SCAN has since found a lower form at this site and charge.", "In r²SCAN this form's highest filled level lies over the conduction edge or within 0.3 eV of it, so in a larger cell the band may take its electrons.", "Its H is bonded as at charge +1, and metals nearby trap the two further electrons. Except in Ga-rich films with no In, such forms nearly always lie over their site's form at +1 in HSE06, even with the Fermi level at the conduction edge.", "The film doesn't go back once this defect is undone, so its changes include a lasting rearrangement."], "atoms": [{"line": "O 1s of atom 158", "is": "a hydroxyl's O", "neighbours_(and_how_many_O_each_metal_has)": "Zn at 2.06 Å (4 O), In at 2.30 Å (6 O), In at 2.37 Å (6 O); H at 0.970 Å", "from_the_defect_Å": 0.97, "in_the_perfect_film": "Zn at 2.09 Å (4 O), In at 2.21 Å (5 O), In at 2.33 Å (6 O), In at 2.34 Å (6 O)", "moved_from_there_Å": 0.89, "initial-state_shift_in_r²SCAN_eV": 0.64, "of_which_the_change_from_the_perfect_film_eV": 0.94, "shift_with_the_hole_eV": {"r²SCAN": 1.48, "LAK": 1.66, "HSE06": 1.5}}, {"line": "In 3d of atom 21", "is": "a metal with a share of the trapped electrons", "neighbours": "O at 2.09, 2.12 and 2.34 Å; nearest metal Zn at 2.95 Å", "from_the_defect_Å": 3.65, "in_the_perfect_film": "O at 2.06, 2.09, 2.13, 2.21 and 2.21 Å; nearest metal Zn at 2.93 Å", "moved_from_there_Å": 1.09, "s_electrons_gained_in_r²SCAN": 0.21, "initial-state_shift_in_r²SCAN_eV": 0.61, "of_which_the_change_from_the_perfect_film_eV": 0.55, "shift_with_the_hole_eV": {"r²SCAN": -0.09, "LAK": -0.09, "HSE06": -0.14}}], "other_atoms_within_4_Å": {"columns": "the atom (and its neighbours), its distance from the defect in Å, its initial-state shift in r²SCAN, and the change in that from the perfect film, in eV", "rows": ["O 104 (In3Zn) 2.08 0.47 0.31", "Zn 64 (4 O) 2.66 0.01 -0.01", "In 16 (5 O, was 6 O) 2.75 0.64 0.56", "In 10 (6 O, was 5 O) 2.80 -0.14 0.00", "Zn 54 (4 O) 2.81 0.15 0.03", "O 160 (In2Zn2) 2.94 0.52 0.30", "In 30 (6 O) 2.96 0.03 0.12", "O 161 (Zn3, was InZn3) 3.11 -0.14 -0.21", "O 101 (In4) 3.14 0.03 0.14", "O 102 (In4) 3.31 -0.12 -0.08", "In 34 (6 O) 3.33 -0.08 0.13", "O 151 (In2Zn2) 3.35 0.40 0.47", "O 95 (In4) 3.42 0.22 0.00", "O 96 (Zn4) 3.46 0.12 0.11", "Zn 68 (4 O) 3.50 0.31 0.27", "O 72 (In3Zn) 3.51 -0.49 -0.22", "O 78 (InZn2, was InZn3) 3.70 0.12 0.27", "O 136 (InZn3) 3.84 0.49 0.15", "Zn 53 (4 O) 3.90 0.13 0.14", "O 115 (InZn2) 3.95 -0.37 0.14"]}, "initial-state_shifts_in_r²SCAN_of_the_cell's_89_O_other_than_a_hydroxyl's": {"mean_change_from_the_perfect_film_of_the_12_within_4_Å_eV": 0.12, "greatest_eV": {"here": 0.62, "at_the_same_sites_in_the_perfect_film": 0.67}, "number_over_+0.8_eV": {"here": 0, "at_the_same_sites_in_the_perfect_film": 0}}, "rough_addition_to_the_shifts_beside_the_defect_if_it_were_alone,_with_no_background_or_free_carriers,_as_a_point_charge_in_the_film's_calculated_static_permittivity_eV": -0.18, "mean_seconds_for_one_hole_on_16_vCPUs,_with_the_last_two_starting_from_r²SCAN's_orbitals": {"the start in PBEsol": 205, "r²SCAN": 552, "LAK": 500, "HSE06": 2030}, "run_times": ["r²SCAN ground state, with core levels and field gradients, in VASP, 2 runs (162 to 163 atoms): 439 to 510 s each on 16 vCPUs (Intel Xeon).", "single points with a core hole in r²SCAN, then LAK, then HSE06, in VASP, 2 runs (163 atoms): 3,238 to 3,339 s each on 16 vCPUs (AMD EPYC, Intel Xeon).", "LAK ground state, with core levels and field gradients, in VASP (163 atoms): 1,181 s on 16 vCPUs (Intel Xeon).", "HSE06 ground state, with core levels and field gradients, in VASP (163 atoms): 3,283 s on 16 vCPUs (AMD EPYC)."]}